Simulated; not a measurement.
{"formula": "Ac3FeGa2O9", "space_group": "P-3m1", "property": "orbital make-up of the electronic states", "method": {"name": "r²SCAN+U (U = 2.5 eV on Fe), with Löwdin's projections of the states", "program": "our DFT code", "known_error": "In our tests on eleven compounds of Cr to Ni, VASP's U, which acts on other orbitals than our DFT code's, gave the d states 1 to 9 points more of the valence edge, in one made the lowest empty state another band's, and moved the d states' centre up by up to 0.4 eV and the anion's p down by up to 0.6 in the five where those were compared, while another choice of orbitals often changes a share by 10 to 60% of itself."}, "notes": ["Our DFT code projects the states on free atoms' orbitals, made orthogonal by Löwdin's method, and our own script averages over energy, so counts and shares are approximate.", "A shell's centre is the mean energy of the middle 80% of its filled states, over all its element's atoms, and its marks are the means around their 10% and 90% points. Its count includes its share of the bonds, so a formally empty shell has one too.", "What a shell has below the lowest energy that is counted, as in the 2s bands of N, O and F, is left out, so its count can be short.", "Energies are from the valence-band top, and states are counted down to −12 eV, or −17 for Ga 4s. A shell may have gaps between its marks, so its centre is a mean and needn't be a level. Weight in a distant band can pull a mark far out, and the centre too.", "The U lowers the filled states of the shell that it acts on and raises the empty ones, so these figures depend on its size.", "The shares of the highest filled and the lowest empty state are means over any states that are degenerate with them. Those within 0.3 eV can differ, since a flatter band nearby can outweigh that state.", "The rest of the states lies in shells that aren't named, such as most elements' outer s, or in no orbital, as between the atoms. Most metals' empty p shells aren't projected on, so their neighbours' counts and shares take in part of that weight.", "The d shell of Ac is wide enough to take in part of the neighbours' states, so its weight in the filled states can be too high.", "The f shell of Ac is empty in the free atom, so its count is mixed in from other states, and its weight in the filled states depends much on the projection.", "The values leave out spin–orbit coupling.", "The remaining notes are on the crystal's structure and ground state.", "In our tests on oxides, the gap in r²SCAN with a U missed measured ones by 0.5 eV on average, and was about as often too wide as too narrow.", "r²SCAN+U can choose the wrong magnetic order, or give one to a crystal that really has none."], "caution": "The crystal's structure or ground state is in some doubt; see the notes after the results.", "values": {"filled_shells": {"Fe 3d": {"electrons_per_atom": 5.6, "centre_eV": -5.81, "lower_mark_eV": -7.2, "upper_mark_eV": -1.9}, "Ga 4s": {"electrons_per_atom": 0.4, "centre_eV": -6.52, "lower_mark_eV": -7.9, "upper_mark_eV": -3.0}, "Ga 4p": {"electrons_per_atom": 0.7, "centre_eV": -4.35, "lower_mark_eV": -6.2, "upper_mark_eV": -2.1}, "Ac 6d": {"electrons_per_atom": 1.0, "centre_eV": -3.09, "lower_mark_eV": -5.3, "upper_mark_eV": -1.8}, "Ac 5f": {"electrons_per_atom": 0.4, "centre_eV": -2.82, "lower_mark_eV": -6.2, "upper_mark_eV": -1.3}, "O 2p": {"electrons_per_atom": 4.9, "centre_eV": -2.61, "lower_mark_eV": -5.4, "upper_mark_eV": -1.1}}, "shares_within_0.3_eV_of_the_valence_band_top_percent": {"O 2p": 79, "Fe 3d": 16, "Ga 4p": 1, "the rest": 4}, "shares_within_0.3_eV_of_the_conduction_band_bottom_percent": {"Fe 3d": 87, "O 2p": 9, "Ac 6d": 2, "Ac 5f": 1, "the rest": 1}, "shares_of_the_highest_filled_state_percent": {"O 2p": 80, "Fe 3d": 16, "the rest": 4}, "shares_of_the_lowest_empty_state_percent": {"Fe 3d": 87, "O 2p": 6, "Ac 6d": 3, "Ac 5f": 1, "the rest": 1}}, "structure": {"cell": {"a": 5.598, "c": 6.855}, "sites": [["Fe", "1a", 0, 0, 0], ["Ga", "2d", "1/3", "2/3", 0.3344], ["Ac", "1b", 0, 0, 0.5], ["Ac", "2d", "1/3", "2/3", 0.8326], ["O", "3f", 0.5, 0, 0.5], ["O", "6i", 0.1681, 0.8319, 0.1687]], "relaxed_in": "r²SCAN+U (U = 2.5 eV on Fe)", "starting_structure": "a calculated one from the Alexandria database"}, "ground_state": {"method": "r²SCAN+U", "program": "our DFT code", "energy_above_hull_meV_per_atom": 10, "magnetic_order": "antiferromagnetic"}, "notes_on_the_results": {"notes": ["The remaining notes are on the crystal's structure and ground state.", "A non-collinear magnetic order, of which none was calculated, is likely to be lower."]}, "run_times": {"this_property": ["Our DFT code, r²SCAN+U single point with density of states (30 atoms, 5×5×5 k-mesh, 12×12×12 k-mesh for the density of states, spin-polarised): 16 min on 16 vCPUs (Intel Xeon)."]}}